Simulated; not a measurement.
{"formula": "Rb2Hg2PtBr8", "space_group": "C2/m", "property": "Bader charges", "method": {"name": "r²SCAN+rVV10, with Bader's analysis of the density", "program": "our DFT code", "known_error": "In our tests on over 100 crystals, our DFT code's and VASP's mean charges of an element differed by 0.01 e in the median, and by about 0.3 e at most, in perchlorates, where our DFT code's match a calculation with all the electrons."}, "notes": ["Sites are numbered by element in the order of the structure's list, and are given only where an element's atoms differ by 0.05 e or more.", "A Bader charge is not an oxidation state: in a salt it's usually smaller, and in an alloy it also counts how the atoms share the space.", "Our own script averages the atoms' charges, and gives any maximum of the density on a bond between two like atoms of a non-metal or metalloid to those atoms.", "The values leave out spin–orbit coupling.", "The remaining notes are on the crystal's structure and ground state.", "In our tests on compounds of Rh, Ir, Pd, Pt or Au with oxygen or a halogen, the gap in r²SCAN+rVV10 was typically 30 to 50% narrower than HSE06's, which may itself be too wide.", "With spin–orbit coupling a gap in r²SCAN+rVV10 is usually too narrow, so it needn't be nearer the real one than the gap without."], "structure": {"cell": {"a": 11.903, "b": 7.058, "c": 10.203, "beta": 108.83}, "sites": [["Rb", "4i", 0.3966, 0, 0.1711], ["Hg", "4i", 0.1316, 0, 0.4002], ["Pt", "2a", 0, 0, 0], ["Br", "4i", 0.0888, 0, 0.6927], ["Br", "4i", 0.3512, 0, 0.5029], ["Br", "8j", 0.1344, 0.242, 0.1365]], "relaxed_in": "r²SCAN+rVV10", "starting_structure": "a calculated one, made by putting other elements into a structure from the Materials Project or the Crystallography Open Database and relaxing it with the learned potential PET-OMat"}, "values": {"mean_charges_e": {"Rb": 0.86, "Hg": 0.72, "Pt": 0.32, "Br": -0.43}, "charges_of_unlike_sites_e": {"Br1": -0.39, "Br2": -0.43, "Br3": -0.46}, "mean_basin_volumes_Å3": {"Rb": 27.6, "Hg": 24.0, "Pt": 23.2, "Br": 34.9}}, "ground_state": {"method": "r²SCAN+rVV10", "program": "our DFT code", "energy_above_hull_meV_per_atom": 17, "magnetic_order": "none"}, "run_times": {"this_property": ["Our DFT code, r²SCAN+rVV10 single point with Bader charges (13 atoms, 96 k-points): 17 s on 16 vCPUs (Intel Xeon)."]}}